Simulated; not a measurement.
{"formula": "Ba8As5O", "space_group": "I-4", "property": "Bader charges", "method": {"name": "r²SCAN+rVV10, with Bader's analysis of the density", "program": "our DFT code", "known_error": "In our tests on over 100 crystals, our DFT code's and VASP's mean charges of an element differed by 0.01 e in the median, and by about 0.3 e at most, in perchlorates, where our DFT code's match a calculation with all the electrons."}, "notes": ["Sites are numbered by element in the order of the structure's list, and are given only where an element's atoms differ by 0.05 e or more.", "A Bader charge is not an oxidation state: in a salt it's usually smaller, and in an alloy it also counts how the atoms share the space.", "Our own script averages the atoms' charges, and gives any maximum of the density on a bond between two like atoms of a non-metal or metalloid to those atoms.", "Electrons between the atoms, as in an electride, count as an atom's unless the density has a maximum there."], "values": {"mean_charges_e": {"Ba": 1.27, "As": -1.74, "O": -1.49}, "charges_of_unlike_sites_e": {"Ba1": 1.31, "Ba2": 1.24}, "mean_basin_volumes_Å3": {"Ba": 29.1, "As": 42.2, "O": 23.2}}, "structure": {"cell": {"a": 9.659, "c": 10.015}, "sites": [["Ba", "8g", 0.0555, 0.2163, 0.2991], ["Ba", "8g", 0.0774, 0.3164, 0.9297], ["As", "2a", 0, 0, 0], ["As", "8g", 0.1288, 0.2524, 0.6171], ["O", "2c", 0, 0.5, 0.25]], "relaxed_in": "r²SCAN+rVV10", "starting_structure": "a calculated one from the Alexandria database"}, "ground_state": {"method": "r²SCAN+rVV10", "program": "our DFT code", "energy_above_hull_meV_per_atom": 115, "magnetic_order": "none"}, "notes_on_the_results": {"notes": ["The remaining notes are on the crystal's structure and ground state.", "The ground state's Fermi level lies about 0.3 eV below a gap of about 1.1 eV, with 1 hole between them for every 14 atoms."]}, "run_times": {"this_property": ["Our DFT code, r²SCAN+rVV10 single point with Bader charges (14 atoms, 192 k-points): 32 s on 16 vCPUs (Intel Xeon)."]}}